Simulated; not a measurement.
{"formula": "Lu2Mo3O12", "space_group": "Pbcn", "property": "electronic permittivity and Born charges", "method": {"name": "HSE06 perturbation theory, with the ions held, on the structure from r²SCAN", "program": "dft", "known_error": "In our tests of HSE06 on 19 crystals without moments, the electronic permittivity was typically 2% from the measured one, and at worst 35% too low."}, "notes": ["The indices and the reflectance, at normal incidence, hold well below the gap and above the vibrations, and the polarisability is by Clausius and Mossotti's relation. A single permittivity is a mean over directions, and the single index and the reflectance follow from the mean electronic permittivity. The principal indices are listed lowest first, and the birefringence is their spread.", "Tensors have x along a and y in the plane of a and b, and a Born tensor is that of the atom at its site's listed position, with a row for each direction of the field. An element's sites are numbered in the structure's order.", "The structure's stability wasn't tested in HSE06.", "The remaining notes are on the crystal's structure and ground state.", "In a wide-gap oxide of Ti, V, Nb, Ta, Mo or W, the gap in r²SCAN is typically 0 to 15% below the measured edge of absorption, by our tests."], "values": {"electronic_permittivity": 2.77, "refractive_index": 1.66, "principal_refractive_indices": [1.651, 1.667, 1.674], "birefringence": 0.022, "reflectance_below_the_gap": 0.062, "electronic_polarisability_Å3_per_formula_unit": 30.0, "electronic_permittivity_tensor": [[2.73, 0, 0], [0, 2.8, 0], [0, 0, 2.78]], "born_charges_e": [{"site": "Lu", "mean": 4.92, "tensor": [[4.8, 0.09, -0.49], [-0.08, 5.0, -0.1], [-0.27, 0.53, 4.94]]}, {"site": "Mo1", "mean": 4.1, "tensor": [[3.43, 0, 0.2], [0, 4.46, 0], [0.16, 0, 4.39]]}, {"site": "Mo2", "mean": 4.18, "tensor": [[4.36, -0.19, 0.61], [0.02, 4.13, 0.29], [0.09, 0.44, 4.06]]}, {"site": "O1", "mean": -1.77, "tensor": [[-3.25, -1.09, 0.63], [-1.14, -1.21, 0.23], [0.54, 0.23, -0.84]]}, {"site": "O2", "mean": -1.91, "tensor": [[-1.27, -0.75, -0.88], [-0.94, -1.92, -1.52], [-1.15, -1.56, -2.56]]}, {"site": "O3", "mean": -1.76, "tensor": [[-1.49, -0.94, 0.74], [-1.12, -2.19, 1.14], [0.86, 1.08, -1.61]]}, {"site": "O4", "mean": -1.89, "tensor": [[-0.73, -0.35, 0.19], [-0.2, -3.88, 1.05], [0.11, 1.07, -1.07]]}, {"site": "O5", "mean": -1.82, "tensor": [[-0.78, -0.15, -0.13], [-0.05, -1.0, -0.9], [0.06, -0.94, -3.68]]}, {"site": "O6", "mean": -1.99, "tensor": [[-3.35, 1.23, -1.49], [1.02, -1.16, 0.56], [-1.29, 0.64, -1.44]]}]}, "structure": {"cell": {"a": 13.753, "b": 9.877, "c": 9.982}, "sites": [["Lu", "8d", 0.1183, 0.2492, 0.0338], ["Mo", "4c", 0, 0.974, 0.25], ["Mo", "8d", 0.1439, 0.3939, 0.383], ["O", "8d", 0.0312, 0.3221, 0.4268], ["O", "8d", 0.0602, 0.1286, 0.8682], ["O", "8d", 0.0858, 0.0778, 0.1684], ["O", "8d", 0.1399, 0.4298, 0.9102], ["O", "8d", 0.1668, 0.3616, 0.2122], ["O", "8d", 0.2364, 0.3216, 0.4826]], "relaxed_in": "r²SCAN", "starting_structure": "a calculated one from the Materials Project"}, "ground_state": {"method": "r²SCAN", "program": "dft", "energy_above_hull_meV_per_atom": 0, "magnetic_order": "none"}, "run_times": {"this_property": ["HSE06 single point (68 atoms, 2 k-points): 86 s on 16 vCPUs (Intel Xeon).", "HSE06 DFPT permittivity and Born charges with their ground state (68 atoms, 2 k-points, further k-points of its own for the field's response): 8.5 min on 32 vCPUs (Intel Xeon).", "Together these used 4.9 vCPU-hours."]}}